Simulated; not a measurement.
{"formula": "Fe5Co", "space_group": "P2/m", "property": "orbital make-up of the electronic states", "method": {"name": "r²SCAN, with Löwdin's projections of the states", "program": "our DFT code", "known_error": "In our tests on 61 crystals, our DFT code and VASP agreed within 0.05 eV on a centre and 1 point on a share nine times in ten, but another choice of orbitals often changes a share by 10 to 60% of itself, and typically moves a centre by 0.1 eV, or by 0.3 for an early metal's d and 0.7 for a metal's p."}, "notes": ["Our DFT code projects the states on free atoms' orbitals, made orthogonal by Löwdin's method, and our own script averages over energy, so counts and shares are approximate.", "A shell's centre is the mean energy of the middle 80% of its filled states, over all its element's atoms, and its marks are the means around their 10% and 90% points. Its count includes its share of the bonds, so a formally empty shell has one too.", "Energies are from the Fermi level, and states are counted down to −12 eV. A shell may have gaps between its marks, so its centre is a mean and needn't be a level. Weight in a distant band can pull a mark far out, and the centre too.", "Densities of states are of both spins, and are converged to about 5%, except beside narrow peaks and in dips. Those at the Fermi level are averaged over about 0.1 eV, so beside a steep edge they take in its tail.", "The rest of the states lies in shells that aren't named, such as most elements' outer s, or in no orbital, as between the atoms. Most metals' empty p shells aren't projected on, so their neighbours' counts and shares take in part of that weight.", "The remaining notes are on the crystal's structure and ground state.", "r²SCAN puts the magnetic metals Cr, Fe and Co too low in energy beside many of their compounds, so one that has been made can seem unstable, most of all where that element is among its competing phases.", "r²SCAN can give a metal moments that are too large, or that the real one lacks, and can choose the wrong order."], "caution": "The crystal's structure or ground state is in some doubt; see the notes after the results.", "values": {"filled_shells": {"Fe 3d": {"electrons_per_atom": 6.8, "centre_eV": -2.4, "lower_mark_eV": -4.5, "upper_mark_eV": -0.8}, "Co 3d": {"electrons_per_atom": 7.7, "centre_eV": -2.72, "lower_mark_eV": -4.7, "upper_mark_eV": -1.2}}, "states_at_the_fermi_level_per_eV_per_atom": 0.57, "mean_states_per_eV_per_atom_in_ranges_from_the_fermi_level": {"−1.5 to 0 eV": 1.32, "−0.3 to 0 eV": 0.66, "0 to 0.3 eV": 0.41, "0 to 1.5 eV": 0.56}, "shares_at_the_fermi_level_percent": {"Fe 3d": 81, "Co 3d": 6, "the rest": 13}, "states_at_the_fermi_level_per_eV_per_atom_of_its_element": {"Fe 3d": 0.55, "Co 3d": 0.22}}, "structure": {"cell": {"a": 2.48, "b": 4.02, "c": 6.953, "beta": 90.43}, "sites": [["Fe", "1a", 0, 0, 0], ["Fe", "2m", 0.3212, 0, 0.3351], ["Fe", "2n", 0.3297, 0.5, 0.8315], ["Co", "1f", 0, 0.5, 0.5]], "relaxed_in": "r²SCAN", "starting_structure": "a calculated one from the Alexandria database"}, "ground_state": {"method": "r²SCAN", "program": "our DFT code", "energy_above_hull_meV_per_atom": 22, "magnetic_order": "ferromagnetic"}, "notes_on_the_results": {"notes": ["Within 1.5 eV of the Fermi level the density of states, per eV and atom and averaged over about 0.1 eV, is highest (1.95) at the lower end of that range. Within 1.5 eV of the Fermi level it is lowest (0.33) at +0.35 eV.", "The remaining notes are on the crystal's structure and ground state.", "Another structure of this formula, one from Alexandria in space group Cmmm, lies 17 meV per atom below the crystal."]}, "run_times": {"this_property": ["Our DFT code, r²SCAN single point with density of states (6 atoms, 630 k-points, 4,160-point k-mesh for the density of states, spin-polarised): 65 s on 16 vCPUs (AMD EPYC)."]}}